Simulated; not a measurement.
{"series": "Knocking atoms off Si₀.₅Ge₀.₅(100)-(2×1), with one H on each dimer atom, then modified (H replaced by Cl: 1 in the cell, or 0.8 per nm²), along the normal", "what_changes": "the kicked atoms", "about": "These values are gathered from the members' own records, and the series may have further members that aren't given here. A pair of members is compared in the methods that have both. The methods disagree on it if two put it in opposite orders, each by more than any stated margin, and it's otherwise too close to tell if one is within that margin. Signs are counted likewise. A percentage is null where the mean size is within the margin. Agreement between methods doesn't show that they're right.", "quantities": [{"quantity": "the least kick that takes it off, in eV", "methods_and_checks": ["Molecular dynamics in r²SCAN in VASP, on few k-points, with each threshold found to within 3%. Where surfaces are compared, each has one site, chosen for its few bonds to the host, and beside a foreign atom if any is. It needn't be the easiest site. A group's atoms all get the same velocity, and the threshold for a recoil of just one of them could be quite different. A sample was searched again in other functionals. Three thresholds in r²SCAN were checked against electron-beam damage. A threshold's largest part is the energy to free an atom, which was checked by 24 elements' cohesive energies, without zero-point or spin–orbit terms. In r²SCAN those are a mean of 0.36 eV (6%) off, and the differences between elements 0.51 eV (25%), of which 94% have the right sign. The three thresholds meet the marks that were set beforehand, and those differences miss theirs, of 20%. Neither check has a surface of this sort, so it's unchecked."], "members": [{"member": "Cl from atom 79, with 1 bond to Si", "r²SCAN": 4.87}, {"member": "SiCl from atom 68, with 3 bonds to Ge", "r²SCAN": 7.84}]}, {"quantity": "the frozen removal energy, in eV", "methods_and_checks": ["In VASP, on few k-points. The energy to take the kicked atoms far away with every atom frozen, theirs and the slab's, as single points on the r²SCAN structure. The slab and the free atoms are each neutral, and each the lowest that a few starting spins led to. The other methods start from r²SCAN's electronic states, and only rVV10 has long-range dispersion. Nothing relaxes, so it's more than a desorption energy. It can't be measured."], "members": [{"member": "Cl from atom 79, with 1 bond to Si", "r²SCAN": 4.16, "r²SCAN+rVV10": 4.25, "PBEsol": 4.43, "RPBE": 3.94, "HSE06": 4.18}, {"member": "SiCl from atom 68, with 3 bonds to Ge", "r²SCAN": 5.85, "r²SCAN+rVV10": 6.07, "PBEsol": 5.8, "RPBE": 4.94, "HSE06": 5.92}], "agreement": {"margin": 0.1, "all methods": {"on_each_member's_sign": {"agree": 2, "disagree": 0}, "on_each_pair's_order": {"agree": 1, "disagree": 0}}, "r²SCAN+rVV10 against r²SCAN": {"on_each_member's_sign": {"agree": 2, "disagree": 0}, "on_each_pair's_order": {"agree": 1, "disagree": 0}, "mean_difference": 0.155, "mean_absolute_difference_as_percent_of_the_mean_size": 3.1, "mean_absolute_difference_in_changes_between_members_as_percent_of_their_mean_size": 7.7}, "PBEsol against r²SCAN": {"on_each_member's_sign": {"agree": 2, "disagree": 0}, "on_each_pair's_order": {"agree": 1, "disagree": 0}, "mean_difference": 0.11, "mean_absolute_difference_as_percent_of_the_mean_size": 3.2, "mean_absolute_difference_in_changes_between_members_as_percent_of_their_mean_size": 18.9}, "RPBE against r²SCAN": {"on_each_member's_sign": {"agree": 2, "disagree": 0}, "on_each_pair's_order": {"agree": 1, "disagree": 0}, "mean_difference": -0.565, "mean_absolute_difference_as_percent_of_the_mean_size": 11.3, "mean_absolute_difference_in_changes_between_members_as_percent_of_their_mean_size": 40.8}, "HSE06 against r²SCAN": {"on_each_member's_sign": {"agree": 2, "disagree": 0}, "on_each_pair's_order": {"agree": 1, "disagree": 0}, "mean_difference": 0.045, "mean_absolute_difference_as_percent_of_the_mean_size": 0.9, "mean_absolute_difference_in_changes_between_members_as_percent_of_their_mean_size": 3.0}}}]}